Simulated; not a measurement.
{"formula": "Cr3C2", "space_group": "Pnma", "property": "the elastic constants, and the bulk, shear and Young's moduli", "method": {"name": "small strains, starting from the crystal as relaxed in optB86b-vdW", "program": "VASP 6.6.1", "run_in": "optB86b-vdW", "as_run": ["VASP strained the relaxed crystal, in optB86b-vdW."], "in_general": "The cell is strained slightly along each independent direction, its atoms are relaxed, and the elastic constants are read from the stresses, in the ground state's own method and magnetic order. The moduli are Hill's means for a dense polycrystal at 0 K. They say how a perfect crystal gives at first, and nothing of when it yields or breaks. Our DFT code, VASP or ABINIT gives the forces and stresses, and our own scripts fit the constants to them. Outside our DFT code they also relax the atoms, and they correct VASP's stress for its cutoff."}, "notes": ["VASP strained the relaxed crystal, in optB86b-vdW."], "structure": {"cell": {"a": 5.454, "b": 2.78, "c": 11.405}, "sites": [["Cr", "4c", 0.0138, 0.25, 0.097], ["Cr", "4c", 0.1871, 0.25, 0.7263], ["Cr", "4c", 0.3679, 0.25, 0.9315], ["C", "4c", 0.0964, 0.25, 0.2971], ["C", "4c", 0.2394, 0.25, 0.5484]], "relaxed_in": "optB86b-vdW", "starting_structure": "a measured one from the Crystallography Open Database"}, "values": {"bulk_modulus_in_GPa": 333, "shear_modulus_in_GPa": 175, "Young's_modulus_in_GPa": 447}, "notes_on_the_results": {"notes": ["Elastic constants in GPa (atoms relaxed under strains of about 2%, x along a and y in the plane of a and b): C₁₁ = 500, C₁₂ = 229, C₁₃ = 243, C₂₂ = 579, C₂₃ = 233, C₃₃ = 516, C₄₄ = 238, C₅₅ = 127, C₆₆ = 249.", "A polycrystal, by Hill's mean: bulk modulus 333 GPa, shear modulus 175 GPa, Young's modulus 447 GPa, Poisson's ratio 0.28."]}, "run_times": {"this_calculation": ["The learned potential PET-OMat, finite-difference Hessian to precondition DFT's relaxation, 6 runs (20 atoms): 15 to 17 s each on 4 vCPUs (AMD EPYC), summing to 95 s.", "VASP, optB86b-vdW relaxation in a fixed cell for the elastic constants, 6 runs (20 atoms, 1,155 k-points): from 48 min (4 steps) to 2.2 h (9 steps) on 32 vCPUs, summing to 7.8 h.", "Together these used 249 vCPU-hours."]}}